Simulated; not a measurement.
{"material": "amorphous Ta₄₁Si₂₈Hf₂₁Al₁₀ oxide", "family": "amorphous high-κ oxides", "design": {"base": "Ta", "second": "Al", "second_percent": 10, "third": "Si", "third_percent": 28, "fourth": "Hf", "fourth_percent": 21, "nitrogen": 0}, "nominal_atomic_percent": {"Al": 3.17, "Hf": 6.66, "O": 68.3, "Si": 8.87, "Ta": 13.0}, "method": "One cell of this glass, which learned potentials quenched from the melt and DFT then relaxed. One cell's values scatter about the glass's. Springs kept the hot anions from pairing. So fast a quench leaves more disorder than a real glass has, and the composition may really crystallise or unmix. VASP then calculated the cells in r²SCAN+rVV10 at one k-point, without spin. A cell counts as relaxed if no force is over 0.15 eV/Å. A learned potential proposes how the ions follow a strain or a field, and directions in which it slides are pinned. That can leave one cell's modulus a fifth too high. The moduli are Voigt's averages, an upper bound. Neighbours are counted within 1.32 times the cation's usual distance to its three nearest anions, and their means are over the cations. The mean bond length averages each kind of bond's median. The formation energy is from the elements' crystals and molecules, whose runs had their own cutoff and k-meshes, with no correction. The electrons' responses are plain r²SCAN's. The spectrum is of independent electrons on a finer mesh, with the empty bands raised by HSE06's shift. Tauc's line is fitted where α is 30,000 to 200,000 per cm, and no gap is given where it ends well below the cells' lowest transitions. The index is at 633 nm, from ε∞ in a finite field, with that spectrum's dispersion.", "check_against_measurements": {"summary": "Against measurements on dense films and bulk glasses of oxides and oxynitrides, this method's mean error, and its root-mean-square error in a change, were: density 1% low and 5% (45 cases); Young's modulus 18% low and 21% (29 cases); index 1% high and 3% (34 cases); dielectric constant κ 3% low and 37% (76 cases); Tauc gap 13% low and 23% (31 cases, and 1 with no value). Over amorphous materials of all sorts, they were 1% high and 2% for 50 bond lengths, and 1% high and 13% for 53 coordination numbers. No formation energy or thermal conductivity was compared.", "properties": {"density": {"bar": "met", "least_change_taken_as_resolved": "12%"}, "Young's modulus": {"bar": "missed, with an error in a change of 21% (23% among films), against a bar of 11% and 64% for predicting no change", "least_change_taken_as_resolved": "26%"}, "refractive index": {"bar": "missed, with an error in a change of 4.1% among films, against a bar of 3.5% and 19% for predicting no change", "least_change_taken_as_resolved": "7%"}, "dielectric constant κ": {"bar": "missed, with an error in a change of 37% (45% among films), against a bar of 15% and 90% for predicting no change", "least_change_taken_as_resolved": "57%"}, "Tauc gap": {"bar": "missed, with an error in a change of 23%, against a bar of 9% and 39% for predicting no change", "least_change_taken_as_resolved": "26%"}, "mean bond length": {"bar": "missed, with an error in a change of 2.7% among films, against a bar of 2% and 22% for predicting no change", "least_change_taken_as_resolved": "4%"}, "mean coordination number": {"bar": "missed, with an error in a change of 13% (15% among films), against a bar of 10% and 69% for predicting no change", "least_change_taken_as_resolved": "17%"}}}, "atoms_in_the_cell": {"Al": 3, "Hf": 7, "O": 69, "Si": 9, "Ta": 13}, "density_g_per_cm3": 5.658, "youngs_modulus_gpa": 80.041, "mean_coordination": 4.969, "mean_bond_length_angstrom": 1.886, "formation_energy_ev_per_atom": -3.126, "bulk_modulus_gpa": 62.016, "shear_modulus_gpa": 31.147, "failures": [], "structure_from_the_learned_potential": {"cubic_cell_side_angstrom": 11.48, "positions_angstrom": {"Al": [[9.629, 7.637, 1.433], [11.046, 5.1, 8.013], [0.962, 4.405, 2.039]], "Hf": [[10.602, 0.734, 8.826], [6.305, 0.806, 4.488], [1.223, 3.561, 10.122], [2.526, 9.314, 0.098], [1.867, 3.736, 6.187], [8.739, 11.081, 6.367], [7.33, 7.634, 11.248]], "O": [[10.804, 6.635, 0.693], [2.743, 11.362, 0.669], [4.748, 8.639, 5.853], [10.179, 1.977, 3.409], [2.456, 4.875, 4.716], [9.255, 8.908, 0.181], [8.442, 11.294, 8.439], [1.031, 7.048, 4.436], [6.37, 9.182, 0.735], [3.689, 9.031, 1.723], [0.057, 0.321, 1.63], [1.728, 1.911, 11.161], [3.551, 7.16, 3.983], [0.767, 8.67, 6.806], [5.395, 6.124, 5.563], [11.08, 4.455, 3.128], [9.321, 3.794, 5.022], [6.064, 1.155, 8.094], [6.238, 3.272, 0.164], [3.34, 1.418, 8.271], [10.639, 2.552, 9.893], [8.727, 7.012, 9.902], [9.92, 7.847, 4.892], [6.628, 10.658, 5.769], [0.324, 2.94, 5.241], [9.067, 10.385, 4.497], [7.173, 8.959, 9.453], [1.719, 2.827, 2.197], [3.015, 10.266, 9.912], [10.106, 6.829, 7.51], [4.225, 11.204, 5.475], [10.201, 11.255, 10.536], [0.082, 9.858, 4.627], [5.907, 8.029, 3.601], [6.627, 0.292, 10.562], [8.972, 11.159, 1.716], [7.037, 6.433, 7.674], [9.57, 4.212, 7.731], [11.464, 5.452, 9.711], [5.66, 6.456, 11.031], [9.708, 1.603, 7.197], [3.967, 4.087, 6.858], [2.944, 4.573, 10.416], [9.332, 4.62, 10.974], [8.066, 6.95, 1.422], [1.028, 3.739, 8.122], [0.6, 9.43, 0.348], [10.275, 8.88, 2.517], [2.393, 0.469, 3.59], [1.785, 11.076, 6.117], [2.831, 1.958, 5.824], [5.365, 3.541, 8.801], [0.498, 5.529, 6.535], [4.449, 6.256, 8.43], [2.001, 5.774, 2.283], [1.027, 0.631, 9.008], [8.456, 9.106, 7.059], [5.606, 10.979, 3.019], [4.353, 1.485, 10.553], [9.106, 2.326, 0.572], [6.874, 3.847, 6.766], [10.758, 10.82, 7.029], [2.952, 7.509, 10.719], [0.333, 4.327, 0.365], [7.256, 1.72, 2.939], [5.226, 10.197, 7.912], [7.934, 1.355, 5.575], [8.029, 2.585, 9.628], [5.313, 2.097, 5.49]], "Si": [[5.174, 10.117, 6.316], [9.222, 3.052, 10.583], [2.279, 6.179, 3.802], [10.726, 5.419, 11.181], [4.915, 7.451, 4.765], [10.135, 9.274, 4.073], [10.669, 3.342, 4.188], [0.488, 10.171, 6.173], [2.766, 0.475, 5.188]], "Ta": [[8.888, 1.443, 2.171], [5.42, 9.317, 2.278], [4.715, 2.252, 7.317], [6.752, 10.794, 9.032], [1.739, 1.017, 1.828], [10.409, 10.319, 0.601], [6.096, 2.305, 10.213], [5.574, 5.211, 7.206], [11.398, 7.242, 5.922], [8.64, 3.077, 6.606], [2.761, 0.649, 9.996], [4.021, 6.107, 10.23], [8.41, 7.596, 8.152]]}}, "structure_relaxed_by_dft": {"cubic_cell_side_angstrom": 11.393, "positions_angstrom": {"Al": [[9.556, 7.556, 1.416], [10.957, 5.117, 7.912], [0.95, 4.363, 2.012]], "Hf": [[10.583, 0.797, 8.741], [6.227, 0.781, 4.471], [1.123, 3.378, 9.974], [2.47, 9.157, 0.072], [1.83, 3.727, 6.1], [8.749, 11.075, 6.333], [7.26, 7.54, 11.113]], "O": [[10.764, 6.566, 0.717], [2.734, 11.18, 0.662], [4.802, 8.555, 5.813], [10.047, 2.007, 3.344], [2.451, 4.876, 4.648], [9.2, 8.808, 0.133], [8.487, 11.259, 8.423], [0.985, 7.03, 4.313], [6.323, 9.13, 0.616], [3.675, 8.879, 1.663], [0.057, 0.261, 1.688], [1.775, 1.881, 11.287], [3.496, 7.194, 3.938], [0.799, 8.529, 6.869], [5.332, 6.03, 5.407], [10.981, 4.49, 3.102], [9.216, 3.827, 4.986], [6.102, 1.154, 8.029], [6.157, 3.333, 0.22], [3.439, 1.255, 8.251], [10.462, 2.58, 9.823], [8.659, 6.896, 9.782], [9.717, 7.727, 4.814], [6.654, 10.588, 5.809], [0.294, 2.898, 5.174], [9.039, 10.394, 4.446], [7.212, 8.911, 9.328], [1.626, 2.777, 2.321], [2.73, 10.169, 9.758], [10.045, 6.785, 7.445], [4.283, 11.133, 5.478], [10.352, 11.13, 10.412], [0.046, 9.602, 4.725], [5.911, 7.945, 3.511], [6.676, 0.342, 10.535], [8.865, 11.04, 1.653], [6.947, 6.461, 7.528], [9.472, 4.213, 7.68], [11.372, 5.375, 9.63], [5.611, 6.338, 10.887], [9.658, 1.624, 7.127], [3.899, 4.051, 6.809], [2.852, 4.421, 10.271], [9.227, 4.635, 10.955], [7.979, 6.889, 1.395], [0.973, 3.776, 7.987], [0.584, 9.23, 0.461], [10.161, 8.826, 2.497], [2.455, 0.428, 3.58], [1.87, 10.875, 6.07], [2.797, 1.911, 5.851], [5.231, 3.51, 8.803], [0.448, 5.5, 6.374], [4.351, 6.219, 8.317], [2.019, 5.724, 2.203], [1.093, 1.227, 9.035], [8.55, 9.106, 6.991], [5.544, 10.862, 3.005], [4.356, 1.393, 10.597], [8.929, 2.292, 0.529], [6.746, 3.809, 6.769], [10.815, 10.808, 7.062], [2.901, 7.365, 10.6], [0.319, 4.209, 0.35], [7.125, 1.691, 2.898], [5.205, 10.095, 7.931], [7.872, 1.387, 5.527], [7.887, 2.681, 9.511], [5.261, 2.119, 5.428]], "Si": [[5.199, 10.023, 6.334], [9.061, 3.099, 10.511], [2.256, 6.172, 3.722], [10.674, 5.358, 11.108], [4.898, 7.409, 4.669], [9.994, 9.17, 4.06], [10.556, 3.354, 4.136], [0.557, 10.013, 6.223], [2.798, 0.443, 5.169]], "Ta": [[8.757, 1.413, 2.136], [5.401, 9.227, 2.191], [4.675, 2.236, 7.268], [6.764, 10.798, 8.977], [1.736, 1.001, 1.821], [10.348, 10.21, 0.613], [6.023, 2.333, 10.197], [5.486, 5.227, 7.091], [11.276, 7.224, 5.815], [8.535, 3.085, 6.559], [2.755, 0.639, 10.024], [3.952, 5.946, 10.121], [8.343, 7.582, 8.073]]}}, "run_times": ["melt and quench on the learned potential PET-MAD-S 1.6 (with VASP's single points, to correct its pressure), 6 runs (98 to 104 atoms): 6,604 to 12,057 s each on 4 vCPUs (AMD EPYC).", "r²SCAN+rVV10 relaxation in VASP, 6 runs (98 to 104 atoms): 623 to 3,307 s each on 16 vCPUs (AMD EPYC).", "r²SCAN response to a field in VASP, 4 runs (98 to 101 atoms): 1,884 to 3,400 s each on 16 vCPUs (AMD EPYC).", "r²SCAN+rVV10 force constants in VASP, 4 runs (98 to 101 atoms): 447 to 1,230 s each on 16 vCPUs (AMD EPYC, Intel Xeon).", "r²SCAN+rVV10 elastic constants in VASP, 6 runs (98 to 104 atoms): 882 to 2,018 s each on 16 vCPUs (AMD EPYC).", "HSE06 levels in VASP, 4 runs (98 to 101 atoms): 191 to 257 s each on 16 vCPUs (AMD EPYC, Intel Xeon).", "r²SCAN optical spectrum in VASP, 4 runs (98 to 101 atoms): 577 to 1,059 s each on 16 vCPUs (AMD EPYC)."]}